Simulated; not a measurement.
{"formula": "C10H14N8NiO2", "space_group": "C2/m", "property": "electric field gradients and quadrupole couplings", "method": {"name": "r²SCAN+rVV10", "program": "our DFT code", "known_error": "In our tests on 74 crystals, none a known magnet or with a U, 83 quadrupole couplings lay typically 10% from the measured ones, but small ones can be far off, and in four salts with nearly degenerate d orbitals Fe's Mössbauer splittings were mostly 1.6 to 3 times too large."}, "notes": ["The gradients are for atoms at rest. Vzz is the tensor's principal value of largest size. A coupling is the size of eQVzz/h, for the isotope's tabulated quadrupole moment Q (Stone, IAEA, INDC(NDS)-0833, 2021). A site's number counts its element's sites in the structure's order.", "The gradient at Ni is less sure than the known error says. In our repeats of gradients over 0.3 × 10²¹ V/m² that passed our other checks, our DFT code's and VASP's sizes differed by over a quarter at 17 of 48 sites of Ni and 12 of 44 of Ir, against 4% of all others.", "The gradients are those of the magnetic state, whose order, uneven filling of the orbitals or slight distortion can give a site a gradient or an asymmetry that the structure's symmetry forbids. Where it makes a site's atoms differ, the largest is given. An NQR line leaves out the hyperfine field of that order, which would split it.", "Our tests had no ²H, and no ¹⁴N in a molecule. Where water or a CH₃, NH₃ or NH₄ group turns, a measured coupling is an average, and can be far smaller.", "The remaining notes are on the crystal's structure and ground state.", "Without a U, the gap in r²SCAN+rVV10 of a compound with moments on an open d shell can be several times too narrow.", "r²SCAN+rVV10 can choose the wrong magnetic order, or give one to a crystal that really has none."], "caution": "Some of these results are doubtful; see the notes after them.", "structure": {"cell": {"a": 12.975, "b": 7.304, "c": 7.962, "beta": 112.14}, "sites": [["Ni", "2a", 0, 0, 0], ["C", "4i", 0.18, 0, 0.3473], ["C", "4i", 0.1868, 0, 0.6568], ["C", "4i", 0.3601, 0, 0.5952], ["C", "8j", 0.1151, 0.3456, 0.9289], ["O", "4i", 0.0763, 0, 0.2797], ["N", "4i", 0.2392, 0, 0.5246], ["N", "4i", 0.3705, 0, 0.1388], ["N", "8j", 0.105, 0.1998, 0.9808], ["H", "4i", 0.0969, 0, 0.5883], ["H", "4i", 0.2295, 0, 0.2621], ["H", "4i", 0.3886, 0, 0.4829], ["H", "8j", 0.108, 0.3783, 0.3213], ["H", "8j", 0.2128, 0.1211, 0.743]], "relaxed_in": "r²SCAN+rVV10", "starting_structure": "a measured one from the Crystallography Open Database"}, "values": {"sites": {"Ni": {"Vzz_1e21_V_per_m2": 1.53, "asymmetry": 0.68, "isotope": "61Ni", "quadrupole_coupling_size_MHz": 6.01, "highest_NQR_line_MHz": 3.23}, "C1": {"Vzz_1e21_V_per_m2": 3.56, "asymmetry": 0.67}, "C2": {"Vzz_1e21_V_per_m2": 3.33, "asymmetry": 0.21}, "C3": {"Vzz_1e21_V_per_m2": 3.29, "asymmetry": 0.06}, "C4": {"Vzz_1e21_V_per_m2": -2.66, "asymmetry": 0.04}, "O": {"Vzz_1e21_V_per_m2": -11.0, "asymmetry": 0.78, "isotope": "17O", "quadrupole_coupling_size_MHz": 6.8, "highest_NQR_line_MHz": 1.87}, "N1": {"Vzz_1e21_V_per_m2": -7.28, "asymmetry": 0.09, "Vzz_axis": "along b", "isotope": "14N", "quadrupole_coupling_size_MHz": 3.6, "highest_NQR_line_MHz": 2.78}, "N2": {"Vzz_1e21_V_per_m2": 7.9, "asymmetry": 0.37, "Vzz_axis": "along b", "isotope": "14N", "quadrupole_coupling_size_MHz": 3.9, "highest_NQR_line_MHz": 3.29}, "N3": {"Vzz_1e21_V_per_m2": -2.77, "asymmetry": 0.9, "Vzz_axis": "towards a neighbouring C", "isotope": "14N", "quadrupole_coupling_size_MHz": 1.37, "highest_NQR_line_MHz": 1.33}, "H1": {"Vzz_1e21_V_per_m2": 2.79, "asymmetry": 0.05, "isotope": "2H", "quadrupole_coupling_size_MHz": 0.193, "highest_NQR_line_MHz": 0.147}, "H2": {"Vzz_1e21_V_per_m2": 2.48, "asymmetry": 0.07, "isotope": "2H", "quadrupole_coupling_size_MHz": 0.171, "highest_NQR_line_MHz": 0.132}, "H3": {"Vzz_1e21_V_per_m2": 2.72, "asymmetry": 0.08, "isotope": "2H", "quadrupole_coupling_size_MHz": 0.188, "highest_NQR_line_MHz": 0.145}, "H4": {"Vzz_1e21_V_per_m2": 2.67, "asymmetry": 0.08, "isotope": "2H", "quadrupole_coupling_size_MHz": 0.185, "highest_NQR_line_MHz": 0.142}, "H5": {"Vzz_1e21_V_per_m2": 2.73, "asymmetry": 0.06, "isotope": "2H", "quadrupole_coupling_size_MHz": 0.189, "highest_NQR_line_MHz": 0.144}}}, "ground_state": {"method": "r²SCAN+rVV10", "program": "our DFT code", "energy_above_hull_meV_per_atom": 225, "magnetic_order": "ferromagnetic", "kind_of_order_is_decided_in_this_method": false}, "notes_on_the_results": {"notes": ["By Löwdin's projections, N1's p orbital along the axis of Vzz holds 1.53 electrons, and the two across it 1.18 each on average; N2's p orbital along the axis of Vzz holds 1.12 electrons, and the two across it 1.48 each on average; N3's p orbital along the axis of Vzz holds 1.43 electrons, and the two across it 1.26 each on average. These counts move charge from anions to cations, so they compare only between sites with like neighbours, and to about 0.03 electron. In our tests such counts followed large changes of a gradient, but not always those of about 10%.", "Where the asymmetry is near 1, Vzz's sign and axis say little.", "The remaining notes are on the crystal's structure and ground state.", "The magnetic order is undecided, since the lowest states are too close to rank with confidence. The spins lie 7.3 Å or more apart and hardly couple, so they would be paramagnetic at all but the lowest temperatures.", "The gap depends on the order: in r²SCAN+rVV10 and on the same k-points, another state, with opposed spins and no net moment, has a gap that is 0.26 eV wider."]}, "run_times": {"this_property": ["Our DFT code, r²SCAN+rVV10 single point with electric field gradients (35 atoms, 144 k-points, spin-polarised): 46 s on 16 vCPUs (AMD EPYC).", "Our DFT code, r²SCAN+rVV10 single point (35 atoms, 144 k-points, spin-polarised): 57 s on 16 vCPUs (AMD EPYC).", "Together these used 27 vCPU-minutes."]}}